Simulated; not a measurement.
{"formula": "Ho2Pd2Pb", "space_group": "P4/mbm", "property": "Bader charges", "method": {"name": "r²SCAN, with Bader's analysis of the density", "program": "our DFT code", "known_error": "In our tests on ten compounds of lanthanides with 4f in the core, our DFT code's charge on the lanthanide was 0.03 to 0.08 e higher than VASP's, and no other element's differed by more."}, "notes": ["A Bader charge is not an oxidation state: in a salt it's usually smaller, and in an alloy it also counts how the atoms share the space.", "Our own script averages the atoms' charges, and gives any maximum of the density on a bond between two like atoms of a non-metal or metalloid to those atoms.", "Electrons between the atoms, as in an electride, count as an atom's unless the density has a maximum there.", "The values leave out spin–orbit coupling.", "The remaining notes are on the crystal's structure and ground state.", "Ho is calculated as trivalent, with its 4f electrons held in the core, so their moment and levels are left out. Its PAW file is pslibrary's, regenerated with an added f projector that was set by agreement with VASP.", "The ground state's values with spin–orbit coupling are our DFT code's without it, plus the changes that VASP finds in r²SCAN, since our DFT code can't add it with our PAW files that hold 4f electrons in the core."], "caution": "The crystal's structure or ground state is in some doubt; see the notes after the results.", "values": {"mean_charges_e": {"Ho": 1.59, "Pd": -1.26, "Pb": -0.65}, "mean_basin_volumes_Å3": {"Ho": 16.3, "Pd": 23.6, "Pb": 29.8}}, "structure": {"cell": {"a": 7.81, "c": 3.59}, "sites": [["Ho", "4g", 0.172, 0.672, 0], ["Pd", "4h", 0.3747, 0.8747, 0.5], ["Pb", "2b", 0, 0, 0.5]], "relaxed_in": "r²SCAN", "starting_structure": "a measured one from the Crystallography Open Database"}, "ground_state": {"method": "r²SCAN", "program": "our DFT code", "energy_above_hull_meV_per_atom": 0, "magnetic_order_without_4f_moments": "none"}, "notes_on_the_results": {"notes": ["The remaining notes are on the crystal's structure and ground state.", "Learned potentials relaxed some other structures of this formula and put them higher, and DFT didn't calculate them, so one may still be lower."]}, "run_times": {"this_property": ["Our DFT code, r²SCAN single point with Bader charges (10 atoms, 400 k-points): 32 s on 4 vCPUs (AMD EPYC)."]}}